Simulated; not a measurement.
{"formula": "Tl4S3", "space_group": "P2_1/c", "property": "band gap under pressure", "method": {"name": "r²SCAN+rVV10, from cells of slightly less and more volume with the shape and atoms relaxed, at 0 K", "program": "dft", "known_error": "In our tests of r²SCAN on nine mostly stiff crystals without moments, the gap's dE/d ln V was on average 1.0 eV from the measured one and its dE/dP 7 meV per GPa, though a soft crystal's error per GPa can be many times that."}, "notes": ["The slopes leave out spin–orbit coupling, which can change them.", "The remaining notes are on the crystal's structure and ground state.", "Without spin–orbit coupling, a narrow gap in r²SCAN+rVV10 of a compound of Sb, Te, Hg or Tl can be too wide as well as too narrow."], "values": {"gap_slope_with_pressure_meV_per_GPa": -44.4, "gap_slope_with_log_volume_eV": 1.21, "least_direct_gap_slope_with_log_volume_eV": 1.14, "hydrostatic_bulk_modulus_GPa": 27.3}, "structure": {"cell": {"a": 7.712, "b": 12.999, "c": 7.97, "beta": 103.59}, "sites": [["Tl", "4e", 0.0542, -0.001, 0.2842], ["Tl", "4e", 0.16, 0.2309, 0.034], ["Tl", "4e", 0.3783, 0.6854, 0.5893], ["Tl", "4e", 0.3846, 0.5579, 0.2064], ["S", "4e", 0.0559, 0.7502, 0.2674], ["S", "4e", 0.2674, 0.0448, 0.034], ["S", "4e", 0.409, 0.1421, 0.553]], "relaxed_in": "r²SCAN+rVV10", "starting_structure": "a measured one from the Crystallography Open Database"}, "ground_state": {"method": "r²SCAN+rVV10", "program": "dft", "energy_above_hull_meV_per_atom": 0, "band_gap_eV": 1.01, "band_gap_with_spin_orbit_eV": 0.95, "magnetic_order": "none"}, "notes_on_the_results": {"notes": ["With 2% less and more volume (steps of 0.02 in ln V), and the shape and atoms relaxed, the pressure changes by +0.60 and −0.50 GPa, which is a bulk modulus of 27.3 GPa. Each 1% of volume changes a by 0.54%, b by 0.22% and c by 0.23%, and the angles too.", "The r²SCAN+rVV10 gap changes by −24 meV when squeezed and by +24 meV when stretched, so dE/d ln V is 1.21 eV and dE/dP is −44.4 meV per GPa.", "The least direct gap changes by −22 meV when squeezed and by +24 meV when stretched, so its dE/d ln V is 1.14 eV and its dE/dP is −41.8 meV per GPa."]}, "run_times": {"this_property": ["r²SCAN+rVV10 relaxation in a fixed cell, 9 runs (28 atoms, 63 k-points): from 24 s (3 steps) to 75 s (6 steps) on 16 vCPUs, summing to 7.6 min.", "r²SCAN+rVV10 single point with band energies, 3 runs (28 atoms, 12 k-points): from 15 s (bands at 44 k-points) to 29 s (bands at 43 k-points) on 16 vCPUs (AMD EPYC), summing to 63 s.", "Together these used 2.3 vCPU-hours."]}}